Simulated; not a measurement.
{"formula": "Mg2Pd5Al", "space_group": "Pbam", "property": "plasma frequency and Fermi velocity", "method": {"name": "r²SCAN", "program": "The DFT code and BoltzTraP2 26.3.1", "known_error": "In our tests on 28 metals, its plasma frequencies missed the measured ones by 13% in the median and were mostly too high, most of all in the magnets Fe and FeSn, at 1.7 and 2.6 times the measured."}, "notes": ["BoltzTraP2 interpolated the bands from 2608 irreducible k-points. The sums over the Fermi surface are at 300 K, without spin–orbit coupling. The plasma frequency is Drude's, unscreened. All electrons are taken to have one mean free path λ, which isn't calculated. Correlations that make electrons heavier are left out."], "values": {"plasma_frequency_eV": 4.48, "rms_fermi_velocity_1e5_m_per_s": 7.63, "resistivity_times_mean_free_path_1e-16_ohm_m2": 19.4, "lowest_plasma_frequency_eV": 4.26, "highest_plasma_frequency_eV": 4.61, "resistivity_times_mean_free_path_along_best_axis_1e-16_ohm_m2": 18.7, "resistivity_times_mean_free_path_along_worst_axis_1e-16_ohm_m2": 20.9}, "structure": {"cell": {"a": 5.441, "b": 10.603, "c": 4.13}, "sites": [["Mg", "4g", 0.1677, 0.1401, 0], ["Pd", "2b", 0, 0, 0.5], ["Pd", "4g", 0.1795, 0.3942, 0], ["Pd", "4h", 0.0857, 0.7377, 0.5], ["Al", "2d", 0, 0.5, 0.5]], "relaxed_in": "r²SCAN", "starting_structure": "a calculated one from the Alexandria database"}, "ground_state": {"method": "r²SCAN", "program": "dft", "energy_above_hull_meV_per_atom": 0, "magnetic_order": "none"}, "notes_on_the_results": {"notes": ["The plasma frequency is 4.61 eV along c, 4.57 along b and 4.26 along a, with a root mean square of 4.48. On their own k-mesh, these sums have 0.20 states per eV and atom at the Fermi level.", "The resistivity times λ is 18.7 × 10⁻¹⁶ Ω m² along c, 18.9 along b and 20.9 along a, with a harmonic mean of 19.4."]}, "run_times": {"this_property": ["r²SCAN single point with band energies, 13 runs (16 atoms, 192 k-points): from 13 s (bands at 64 k-points) to 39 s (bands at 652 k-points) on 16 vCPUs (AMD EPYC), summing to 6.3 min.", "BoltzTraP2, band interpolation and Boltzmann transport, 5 runs (16 atoms, 7 bands): from 5 s (64 irreducible k-points) to 41 s (2,608 irreducible k-points) on 4 vCPUs (Intel Xeon), summing to 72 s.", "Together these used 1.8 vCPU-hours."]}}